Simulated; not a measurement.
{"formula": "Cu2Mg2(PO4)2(OH)2·5H2O", "space_group": "C2/c", "property": "relaxed structure and formation energy", "method": {"name": "r²SCAN+rVV10", "program": "dft", "known_error": "On layered crystals in our tests, it missed measured formation enthalpies by 0.08 eV per atom and volumes by 1.9% on average. Its competing phases and elements may have used any of our builds. Put on one zero, their energies agreed within 0.13 meV per atom in nine of ten, but about one magnetic run in fifty ended in another state."}, "notes": ["The hull is built from a list of measured and predicted phases of these elements, in the same method. Most of those were relaxed by a learned potential and then loosely by DFT, which in a few left the potential's cell as it was.", "In our tests the cohesive energies of 22 transition metals missed by 0.4 eV per atom on average, and a compound carries its elements' errors in proportion.", "The formation energy leaves out zero-point energy, which matters with so much hydrogen.", "A label such as H1 counts that element's sites, in the structure's order.", "Without a U, the gap in r²SCAN+rVV10 of a compound with moments on an open d shell can be several times too narrow.", "r²SCAN+rVV10 can choose the wrong magnetic order, or give one to a crystal that really has none."], "structure": {"cell": {"a": 22.185, "b": 5.006, "c": 10.439, "beta": 100.1}, "sites": [["Cu", "8f", 0.246, 0.149, 0.3682], ["Mg", "8f", 0.1204, 0.1578, 0.466], ["H", "8f", 0.005, 0.2157, 0.0668], ["H", "8f", 0.0195, 0.4477, 0.3589], ["H", "8f", 0.0368, 0.1894, 0.7681], ["H", "8f", 0.0943, 0.0679, 0.1689], ["H", "8f", 0.1047, 0.3176, 0.0877], ["H", "8f", 0.2297, 0.1046, 0.07], ["P", "8f", 0.1552, 0.3238, 0.7734], ["O", "4e", 0, 0.6994, 0.25], ["O", "8f", 0.0328, 0.2882, 0.4113], ["O", "8f", 0.0865, 0.135, 0.0786], ["O", "8f", 0.1142, 0.1036, 0.813], ["O", "8f", 0.1359, 0.3943, 0.6293], ["O", "8f", 0.1579, 0.4307, 0.3588], ["O", "8f", 0.2135, 0.0543, 0.5224], ["O", "8f", 0.2231, 0.2045, 0.7855]], "relaxed_in": "r²SCAN+rVV10", "before_relaxation": {"source": "a calculated one from the Materials Project", "space_group": "Cc", "cell": {"a": 22.704, "b": 5.043, "c": 10.592, "beta": 100.25}, "sites": [["Cu", "4a", 0, 0.1471, 0], ["Cu", "4a", 0.0075, 0.3511, 0.2663], ["Mg", "4a", 0.134, 0.3347, 0.1676], ["Mg", "4a", 0.3734, 0.3387, 0.5977], ["H", "4a", 0.0241, 0.4009, 0.5627], ["H", "4a", 0.1529, 0.1913, 0.5448], ["H", "4a", 0.1628, 0.4459, 0.4666], ["H", "4a", 0.2153, 0.3109, 0.8654], ["H", "4a", 0.2343, 0.0372, 0.2743], ["H", "4a", 0.2514, 0.2754, 0.5649], ["H", "4a", 0.2556, 0.2773, 0.1999], ["H", "4a", 0.274, 0.0357, 0.4915], ["H", "4a", 0.2889, 0.3191, 0.9013], ["H", "4a", 0.344, 0.4407, 0.2986], ["H", "4a", 0.3536, 0.1888, 0.2182], ["H", "4a", 0.4823, 0.3968, 0.2006], ["P", "4a", 0.0998, 0.1758, 0.8611], ["P", "4a", 0.4073, 0.1738, 0.9046], ["O", "4a", 0.0333, 0.2997, 0.8515], ["O", "4a", 0.0409, 0.4424, 0.1109], ["O", "4a", 0.0951, 0.0633, 0.2721], ["O", "4a", 0.1199, 0.0961, 0.0029], ["O", "4a", 0.141, 0.3959, 0.8226], ["O", "4a", 0.1712, 0.3744, 0.556], ["O", "4a", 0.2194, 0.1967, 0.2231], ["O", "4a", 0.2528, 0.2048, 0.8849], ["O", "4a", 0.2882, 0.1932, 0.5455], ["O", "4a", 0.3356, 0.3719, 0.2088], ["O", "4a", 0.3661, 0.3937, 0.9434], ["O", "4a", 0.3884, 0.099, 0.7619], ["O", "4a", 0.4114, 0.0677, 0.4917], ["O", "4a", 0.4663, 0.443, 0.6541], ["O", "4a", 0.4744, 0.2951, 0.9163]]}}, "values": {"formation_energy_eV_per_atom": -1.633, "energy_above_hull_meV_per_atom": 1, "cohesive_energy_eV_per_atom": 4.35, "band_gap_eV": 1.72, "gap_is_direct": true, "least_direct_gap_eV": 1.72, "density_g_per_cm3": 2.85, "volume_Å3_per_atom": 8.65, "magnetic_order": "antiferromagnetic", "kind_of_order_is_decided_in_this_method": true, "net_moment_μB_per_formula_unit": 0.0, "dimensions_of_bonding": 2, "is_polar": false, "nearest_neighbours_Å": {"H–O": 0.97, "P–O": 1.51, "Cu–O": 1.94, "Mg–O": 2.03}, "neighbours": {"Cu": "6 O (4 at 1.94 to 1.99 and 2 at 2.40 to 2.62 Å) [1 more O at 3.15 Å]", "Mg": "6 O at 2.03 to 2.11 Å [MgO₆ octahedron, angles 81 to 96°]", "H1, H3 and H6": "1 O at 0.97 to 0.98 Å, facing 1 O at 1.75 to 1.93 Å (O–H···O 155 to 160°)", "H2, H4 and H5": "1 O at 0.98 to 1.00 Å, facing 1 O at 1.63 to 1.72 Å (O–H···O 168 to 172°)", "P": "4 O (1 at 1.51, 2 at 1.53 and 1 at 1.60 Å)", "O1": "2 H at 0.98 Å (111° apart)", "O2 and O3": "2 H at 0.98 to 1.00 Å (103 to 104° apart) and 1 Mg at 2.04 to 2.10 Å", "O4": "1 P at 1.53 Å and 1 Mg at 2.05 Å", "O5 and O6": "1 P at 1.51 to 1.53 Å, 1 Mg at 2.03 to 2.05 Å and 1 Cu at 2.40 to 2.62 Å", "O7": "1 H at 0.97 Å, 2 Cu at 1.94 and 1.99 Å and 1 Mg at 2.11 Å", "O8": "1 P at 1.60 Å and 2 Cu at 1.99 Å"}, "shortest_distances_of_other_pairs_Å": {"Cu–P": 2.85, "Cu–Cu": 2.91, "Cu–Mg": 3.13}, "lowest_mixture_of_other_formulas": [{"formula": "Mg3(PO4)2·8H2O", "space_group": "C2/m", "share_of_atoms": 0.498, "formation_energy_eV_per_atom": -1.732, "structure_is_from": "the Materials Project"}, {"formula": "MgHPO4·3H2O", "space_group": "Pbca", "share_of_atoms": 0.323, "formation_energy_eV_per_atom": -1.685, "structure_is_from": "the Materials Project"}, {"formula": "Cu9O2(PO4)4(OH)2", "space_group": "P-1", "share_of_atoms": 0.118, "formation_energy_eV_per_atom": -1.509, "structure_is_from": "the Materials Project"}, {"formula": "CuO", "space_group": "C2/c", "share_of_atoms": 0.061, "formation_energy_eV_per_atom": -0.803, "structure_is_from": "the Materials Project"}], "energy_above_that_mixture_meV_per_atom": 1}, "measured": ["Measured: density 2.73 g/cm³ (nissonite).", "Measured: density 2.74 g/cm³ (nissonite, calculated from unit cell, X-ray).", "Measured: volume 8.86 Å³/atom (diffraction)."], "notes_on_the_results": {"notes": ["DFT reaches this structure both by itself and after a learned potential has taken the relaxation's first steps. No distortion of lower symmetry was looked for, except any that an order of spins or orbitals brings, so the crystal may be unstable against one.", "The crystal's relaxation began in space group Cc with 66 atoms in the primitive cell, and ended within 0.03 Å of the higher symmetry of space group C2/c.", "Through its 6 O, Cu shares edges with 1 Cu, 2 Mg and 1 P, and corners with 2 Cu (Cu–O–Cu 125°) and 2 P. Through its 6 O, Mg shares edges with 2 Cu, and corners with 3 P. Through its 4 O, P shares an edge with 1 Cu, and corners with 2 Cu and 3 Mg.", "The strongest bonds, judged by their lengths, form layers and separate H₂O groups, and the shortest contact between those is H–O at 1.70 Å. Between atoms other than H it is O–O at 2.68 Å.", "The formation energy is relative to fcc Cu, hcp Mg, H₂ molecules, black P (measured enthalpies usually start from red P or else from white P, which lies higher) and O₂ molecules.", "No other structure of this formula was found to lie lower.", "The relaxed crystal is itself among the listed phases, one from the Materials Project, and the Materials Project or the COD lists a sample in its space group.", "The band gap is direct, at the zone-boundary point k = (0.5, 0.5, −0.5). Here k is in the reciprocal axes of the conventional cell."]}, "run_times": {"relaxation_and_ground_state": ["The learned potential PET-MAD, first guess at the structure, which DFT may not use (66 atoms): 33 s on 4 vCPUs (AMD EPYC).", "r²SCAN+rVV10 single point, 21 runs: from 13 s (66 atoms, 25 k-points, light settings) to 46 s (132 atoms, 18 k-points, spin-polarised, light settings) on 16 vCPUs, summing to 11 min.", "r²SCAN+rVV10 relaxation, 5 runs (66 atoms, spin-polarised): from 47 s (15 k-points, 7 steps) to 2.1 min (25 k-points, 9 steps) on 16 vCPUs, summing to 8.1 min.", "r²SCAN+rVV10 single point with band energies, 2 runs (66 atoms, 80 k-points, spin-polarised): 3.2 min (bands at 60 k-points) and 4.5 min (bands at 101 k-points) on 16 vCPUs (AMD EPYC).", "Together these used 7.1 vCPU-hours."]}}